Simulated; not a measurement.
{"formula": "CdSnBr4", "space_group": "C2/m", "property": "refractive index and optical absorption", "method": {"name": "r²SCAN+rVV10 by independent particles, moved to HSE06's gap, without excitons, local fields, phonons or spin–orbit coupling", "program": "dft", "known_error": "In our tests on 54 crystals with direct gaps over 1.2 eV, it missed the refractive index measured below the gap by 3% on average, while Abbe numbers were about a quarter too high, and absorption near the edge was often only half the measured."}, "notes": ["Local fields would lower the index and the absorption most for light polarised perpendicular to its layers. In our tests on four layered semiconductors, that index less the one within the layers was 0.2 to 0.6 too high, so a large birefringence may be half the real one, and a small one many times too small or of the wrong sign.", "The onsets share the error of HSE06's gap. In our tests on 31 oxides and halides of Zn, Cd, Ga, In, Ge, Sn or Sb, HSE06's gap was nearly always narrower than the measured one, by 0.55 eV on average.", "Coordinates of k are in the reciprocal axes of the conventional cell.", "The remaining notes are on the crystal's structure and ground state.", "The gap of a halide in r²SCAN+rVV10 is typically 25 to 35% too narrow, by our tests."], "caution": "Some of these results are doubtful; see the notes after them.", "structure": {"cell": {"a": 14.435, "b": 4.108, "c": 7.283, "beta": 119.31}, "sites": [["Cd", "2a", 0, 0, 0], ["Sn", "2d", 0, 0.5, 0.5], ["Br", "4i", 0.1295, 0, 0.8174], ["Br", "4i", 0.3745, 0, 0.7269]], "relaxed_in": "r²SCAN+rVV10", "starting_structure": "a calculated one, made by putting other elements into a structure from the Materials Project or the Crystallography Open Database and relaxing it with the learned potential PET-OMat"}, "values": {"refractive_index_at_long_wavelengths": 2.18, "electronic_permittivity": 4.74, "refractive_index_at_589_nm": 2.29, "refractive_index_at_589_nm_by_polarisation": {"nearly perpendicular to the bc plane": 2.23, "along b": 2.3, "at 7° from c": 2.34}, "birefringence_at_long_wavelengths": 0.095, "birefringence_at_589_nm": 0.106, "abbe_number": 14, "onset_of_direct_absorption_at_1_per_μm_eV": 3.5, "onset_above_band_gap_eV": 0.54, "onset_of_direct_absorption_at_10_per_μm_eV": 3.76, "direct_absorption_at_589_nm_per_μm": 0, "efficiency_of_an_ideal_solar_cell_0.5_μm_thick_by_direct_absorption_percent": 1.1}, "ground_state": {"method": "r²SCAN+rVV10", "program": "dft", "energy_above_hull_meV_per_atom": 39, "magnetic_order": "none"}, "notes_on_the_results": {"notes": ["Every transition is moved up by 0.50 eV, which makes the least direct gap 3.42 eV, as in HSE06. The band gap in HSE06 is 2.96 eV, and without phonons nothing is absorbed between the two.", "The transition across r²SCAN+rVV10's least direct gap, at the zone-boundary point k = (1, 0, 0), is weak: its Kane energy 2|p|²/m is 0.85 eV, as a mean over polarisations. The first transition at that point whose mean Kane energy is 1 eV or more lies 1.07 eV higher.", "Some polarisation reaches 1 per μm at 3.43 eV, and at 3.74 eV all of them do, a spread of 0.30 eV. The first polarisation lies nearly perpendicular to the bc plane and the last along b, 90° apart.", "Up to 10 eV, the mean ε₂, smoothed by 0.1 eV, has peaks of 6.3 at 4.8 eV and 8.2 at 5.8 eV.", "Sunlight (AM1.5G) offers 2.1 mA/cm² above the band gap of 2.96 eV, of which a film 500 nm thick on a mirror, with no reflection at its front, absorbs 0.5 by direct transitions. With only the radiative loss of a perfect absorber with that gap, a film's efficiency would be 1.1%. With so indirect a gap a real film also absorbs with a phonon's help, as silicon does, and could be far more efficient.", "Spin–orbit coupling, which is left out, narrows the least direct gap by 0.07 eV, and may move the onsets by as much."]}, "run_times": {"this_property": ["HSE06 single point with band energies (6 atoms, 48 k-points, bands at 6 k-points): 8 s on 16 vCPUs (Intel Xeon 6975P-C).", "r²SCAN+rVV10 single point with independent-particle optics (6 atoms, 96 k-points, 48-point k-mesh for the optics, 65 bands, k·p interpolation between the k-points): 47 s on 4 vCPUs (Intel Xeon).", "r²SCAN+rVV10 single point with independent-particle optics (6 atoms, 96 k-points, 1 k-point for the optics, 15 empty bands): 34 s on 4 vCPUs (Intel Xeon).", "Together these used 7.5 vCPU-minutes."]}}